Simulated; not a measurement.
{"formula": "FeRh4Al5", "space_group": "P4/mmm", "property": "altermagnetism and spin splitting", "method": {"name": "r²SCAN", "program": "dft", "known_error": "Its classing of a given order agreed with a second analysis for all 137 antiferromagnets in our tests, so it is as sure as the calculated order and structure."}, "notes": ["In the calculated order, spins are opposed in all of the Fe–Fe pairs at 2.95 Å and in none at 4.17 Å. The real crystal's pattern can be another.", "The remaining notes are on the crystal's structure and ground state.", "r²SCAN puts the magnetic metals Cr, Fe and Co too low in energy beside many of their compounds, so one that has been made can seem unstable, most of all where that element is among its competing phases."], "caution": "The crystal's structure or ground state is in some doubt; see the notes after the results.", "structure": {"cell": {"a": 2.952, "c": 14.735}, "sites": [["Fe", "1a", 0, 0, 0], ["Rh", "2g", 0, 0, 0.1962], ["Rh", "2g", 0, 0, 0.3987], ["Al", "1d", 0.5, 0.5, 0.5], ["Al", "2h", 0.5, 0.5, 0.0898], ["Al", "2h", 0.5, 0.5, 0.295]], "relaxed_in": "r²SCAN", "starting_structure": "a calculated one from the Open Quantum Materials Database"}, "values": {"is_altermagnet": false, "largest_spin_moment_within_a_sphere_μB": 0.4}, "ground_state": {"method": "r²SCAN", "program": "dft", "energy_above_hull_meV_per_atom": 10, "magnetic_order": "antiferromagnetic", "kind_of_order_is_decided_in_this_method": false}, "notes_on_the_results": {"notes": ["It isn't an altermagnet, since a translation takes one spin's atoms to the other's, which makes the two spins' bands the same at every k-point. None of the orders that were searched is one.", "The remaining notes are on the crystal's structure and ground state.", "The magnetic order is undecided, since the lowest states are too close to rank with confidence. DFT often gives a metal weak moments that the real one lacks, so this one's may not be real."]}}